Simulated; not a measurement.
{"material": "V₃B₂ on CdSe(000-1)", "family": "metallic compounds on III–V and II–VI semiconductors", "design": {"semiconductor": "CdSe", "face": "(000-1)", "contact": "V3B2"}, "name": "V₃B₂ on CdSe(000-1)", "semiconductor": "CdSe", "semiconductor_face": "(000-1)", "contact": "V3B2", "contact_structure": "relaxed from COD 1510850", "contact_space_group": "P4/mbm", "spin": "none, so any magnetic order is left out", "terminating_element": null, "segregated_element": null, "method": "Periodic cells of alternating semiconductor and contact, each with two interfaces and its own orientation of the contact, which takes the strain. The learned potential PET-MAD chose each cell's endings and arrangement. Our DFT code then relaxed all but the semiconductor's middle in r²SCAN (PAW, 480 eV). A barrier joins r²SCAN's Fermi level to the bulk's HSE06 band edges through the electrostatic potential in that middle, with spin–orbit coupling in the valence edge. It is the named face's, and the interface energy is the mean of that face's and the opposite one's. The interface energy is against the bulk semiconductor and the strained contact, whose strain energy is the learned potential's, at the chemical potentials given, which are in the middle of any range that is left free, and against the pure element for any added atoms. That with no reservoir has each cell at the potentials that favour it least, of those that the two crystals allow. A relaxation has settled once its forces are under 0.12 eV/Å and the next step promises under 0.03 eV, or once they are under 0.35 eV/Å and two steps have gained under 0.03 eV.", "check_against_measurements": {"summary": "This method failed its comparison with measurements on such contacts. Against 47 published barriers of cleanly laid contacts on III–V crystals, nearly all pure metals and two on an antimony-covered face, it was 0.30 eV off (root mean square), and 0.19 eV too low on average. The difference between two contacts on one crystal was 0.22 eV off, which is worse than the 0.17 eV of predicting none, though the difference between two semiconductors under one metal did beat that. These compounds, the ordered alloys and interface energies are unchecked. So these values are this method's, and aren't known to be a real contact's.", "properties": {}}, "notes": ["with one cell, the barrier is that of the arrangement found, and another search could give a different one", "on this polar face the barrier is rough, as the potential's slope in the semiconductor's middle is followed in a straight line to the face", "every interface is clean and at 0 K; the search lets the outer 3 to 4 Å of each crystal mix, which for a reactive metal can take up most or all of the contact, as that may be only 11 Å thick", "the search is short and can miss the lowest arrangement, and the barriers have no image lowering or band bending", "the k-mesh is shifted to leave out the zone's centre, so states at a band's very edge aren't sampled; a negative barrier means that the Fermi level lies in the band, and its size is rough", "VASP supplied the band edges' small steps from the k-mesh to the true extrema, and the spin–orbit shift", "the search could add or remove outer atoms, so the element that meets the contact needn't be the one that usually ends this face", "the comparison with measurements above has no II–VI crystal; in a separate one, electron barriers on ZnS, ZnTe and CdTe were nearly 0.4 eV too low"], "caution": "Some of these results are doubtful; see the notes after them.", "electron_barrier_eV": -0.09, "hole_barrier_eV": 1.51, "hse06_band_gap_eV": 1.41, "interface_energy_J_per_m2": 1.45, "interface_energy_with_no_reservoir_J_per_m2": 2.66, "values_are": "means over the cells", "cells_without_a_result": 0, "barrier_standard_error_eV": 0.14, "barrier_standard_error_is": "from the 0.14 eV by which such a contact's cells usually scatter", "chemical_potentials_against_the_elements_eV": {"Cd": -0.76, "Se": -0.76, "V": -0.66, "B": -0.99}, "cells": [{"contact_face": "(100)", "contact_strains_percent": [1.2, -5.7], "area_angstrom2": 98.1, "formula": "B48Cd42Se51V84", "electron_barrier_eV": -0.09, "hole_barrier_eV": 1.51, "interface_energy_J_per_m2": 1.45, "rough_electron_barrier_at_the_opposite_face_eV": -0.4, "k_mesh": [4, 2, 1], "largest_force_eV_per_angstrom": 0.113, "relaxation_settled": true, "thickest_mixed_layer_angstrom": 0.0, "contact_atoms": 132, "contact_atoms_over_3.6_angstrom_from_the_semiconductors": 85, "structure_from_the_learned_potential": {"lattice_angstrom": [[-4.346, 7.528, 0.0], [-8.692, -7.528, 0.0], [0.307, -4.837, 40.103]], "species": ["V", "V", "V", "V", "V", "V", "B", "B", "B", "B", "B", "B", "V", "V", "V", "V", "V", "V", "B", "B", "B", "B", "B", "B", "V", "V", "V", "V", "V", "V", "V", "V", "V", "V", "V", "V", "Se", "Se", "Se", "Se", "Se", "Se", "Se", "Se", "Cd", "Cd", "Cd", "Cd", "Cd", "Cd", "Se", "Se", "Se", "Se", "Se", "Se", "Cd", "Cd", "Cd", "Cd", "Cd", "Cd", "Se", "Se", "Se", "Se", "Se", "Se", "Cd", "Cd", "Cd", "Cd", "Cd", "Cd", "Se", "Se", "Se", "Se", "Se", "Se", "Cd", "Cd", "Cd", "Cd", "Cd", "Cd", "Se", "Se", "Se", "Se", "Se", "Se", "Cd", "Cd", "Cd", "Cd", "Cd", "Cd", "Se", "Se", "Se", "Se", "Se", "Se", "Cd", "Cd", "Cd", "Cd", "Cd", "Cd", "Se", "Se", "Se", "Se", "Se", "Se", "Cd", "Cd", "Cd", "Cd", "Cd", "Se", "Se", "Cd", "Se", "Se", "Se", "Se", "Se", "V", "V", "V", "V", "V", "V", "V", "V", "V", "V", "V", "V", "B", "B", "B", "B", "B", "B", "V", "V", "V", "V", "V", "V", "B", "B", "B", "B", "B", "B", "V", "V", "V", "V", "V", "V", "V", "V", "V", "V", "V", "V", "B", "B", "B", "B", "B", "B", "V", "V", "V", "V", "V", "V", "B", "B", "B", "B", "B", "B", "V", "V", "V", "V", "V", "V", "V", "V", "V", "V", "V", "V", "B", "B", "B", "B", "B", "B", "V", "V", "V", "V", "V", "V", "B", "B", "B", "B", "B", "B", "V", "V", "V", "V", "V", "V"], "cartesian_positions_angstrom": [[-4.738, 1.083, -16.11], [-11.259, 1.079, -16.106], [-6.19, 3.599, -16.092], [-3.297, -1.438, -16.092], [-9.816, -1.444, -16.091], [-8.355, -3.932, -16.087], [-9.05, 0.567, -15.703], [-2.529, 0.572, -15.689], [-6.15, -4.446, -15.681], [-3.976, 3.086, -15.669], [-7.617, -1.923, -15.646], [-5.438, 5.594, -15.622], [-7.083, 1.525, -15.02], [-9.246, -6.002, -15.007], [-4.206, -3.482, -15.005], [-10.708, -3.489, -14.989], [-5.663, -0.96, -14.964], [-12.178, -0.977, -14.953], [-3.712, -0.006, -14.557], [-10.23, -0.018, -14.562], [-5.137, 2.497, -14.53], [-7.284, -5.026, -14.502], [-6.589, 5.026, -14.419], [-8.751, -2.5, -14.421], [-9.496, 1.929, -14.069], [-2.977, 1.935, -14.049], [-6.635, -3.042, -14.024], [-8.109, -0.493, -14.013], [-1.598, -0.498, -13.999], [-4.468, 4.444, -13.957], [-6.823, 3.227, -13.31], [-8.928, -4.323, -13.287], [-3.942, -1.681, -13.254], [-10.443, -1.69, -13.246], [-5.2, 0.905, -13.182], [-11.712, 0.867, -13.182], [-6.343, -1.127, -12.367], [-4.727, -3.869, -12.368], [-4.165, 6.375, -12.369], [-2.448, 3.658, -12.316], [-9.477, 0.268, -11.996], [-3.028, 0.265, -11.96], [-5.529, 2.744, -11.427], [-8.129, -5.298, -11.226], [-6.575, -3.896, -9.424], [-8.669, -7.278, -9.284], [-8.66, -0.017, -9.367], [-10.95, -3.654, -9.277], [-4.234, -0.017, -9.301], [-6.518, 3.696, -9.099], [-10.742, 1.21, -8.337], [-4.401, -2.556, -8.557], [-8.689, -2.513, -8.518], [-6.478, 1.121, -8.42], [-4.4, 5.194, -8.491], [-2.203, 1.374, -8.404], [-10.865, 1.255, -5.757], [-4.346, -2.509, -5.757], [-8.692, -2.509, -5.757], [-6.519, 1.255, -5.757], [-4.346, 5.018, -5.757], [-2.173, 1.255, -5.757], [-8.692, 0.0, -4.877], [-6.519, 3.764, -4.877], [-6.519, -3.764, -4.877], [-4.346, 0.0, -4.877], [-10.865, -3.764, -4.877], [0.0, 0.0, -4.877], [-8.692, 0.0, -2.212], [-6.519, 3.764, -2.212], [-6.519, -3.764, -2.212], [-4.346, 0.0, -2.212], [-10.865, -3.764, -2.212], [0.0, 0.0, -2.212], [-10.865, 1.255, -1.332], [-4.346, -2.509, -1.332], [-8.692, -2.509, -1.332], [-6.519, 1.255, -1.332], [-4.346, 5.018, -1.332], [-2.173, 1.255, -1.332], [-10.865, 1.255, 1.332], [-4.346, -2.509, 1.332], [-8.692, -2.509, 1.332], [-6.519, 1.255, 1.332], [-4.346, 5.018, 1.332], [-2.173, 1.255, 1.332], [-8.692, 0.0, 2.212], [-6.519, 3.764, 2.212], [-6.519, -3.764, 2.212], [-4.346, 0.0, 2.212], [-10.865, -3.764, 2.212], [0.0, 0.0, 2.212], [-8.692, 0.0, 4.877], [-6.519, 3.764, 4.877], [-6.519, -3.764, 4.877], [-4.346, 0.0, 4.877], [-10.865, -3.764, 4.877], [0.0, 0.0, 4.877], [-10.865, 1.255, 5.757], [-4.346, -2.509, 5.757], [-8.692, -2.509, 5.757], [-6.519, 1.255, 5.757], [-4.346, 5.018, 5.757], [-2.173, 1.255, 5.757], [-10.719, 1.324, 8.424], [-4.3, -2.638, 8.421], [-8.572, -2.409, 8.367], [-6.614, 1.235, 8.366], [-4.372, 4.955, 8.384], [-2.255, 1.383, 8.412], [-0.023, 0.039, 8.969], [-4.374, -0.079, 9.087], [-8.696, -0.002, 9.502], [-2.125, 3.877, 9.384], [-6.436, 3.703, 9.485], [-6.504, -3.73, 9.528], [-5.919, -0.375, 11.2], [-9.672, -2.706, 11.552], [-8.728, -7.47, 11.483], [-5.711, 3.78, 12.067], [-6.997, -3.581, 12.25], [-10.924, 1.085, 12.543], [-4.321, 1.354, 12.605], [-8.038, -0.608, 12.853], [-1.565, -0.74, 13.431], [-4.866, -2.188, 13.734], [-9.841, -4.998, 13.752], [-11.516, -2.24, 13.753], [-7.785, 2.493, 13.754], [-8.96, -2.764, 14.484], [-6.835, 4.74, 14.567], [-3.797, -0.161, 14.566], [-7.516, -5.352, 14.604], [-5.4, 2.171, 14.611], [-10.417, -0.216, 14.612], [-3.057, 3.398, 15.384], [-5.231, -4.115, 15.384], [-6.663, -1.564, 15.406], [-4.542, 5.974, 15.419], [-1.585, 0.864, 15.478], [-8.113, 0.855, 15.481], [-7.348, -3.573, 15.79], [-5.182, 3.95, 15.795], [-8.814, -1.101, 15.854], [-10.25, 1.436, 15.874], [-3.742, 1.442, 15.886], [-2.318, -1.095, 15.931], [-9.311, -4.552, 16.335], [-10.772, -2.053, 16.334], [-4.254, -2.04, 16.351], [-7.146, 2.962, 16.354], [-5.69, 0.456, 16.384], [-12.205, 0.46, 16.389], [-4.046, 4.523, 17.017], [-6.217, -2.999, 17.019], [-2.587, 2.017, 17.058], [-9.11, 2.012, 17.056], [-7.656, -0.522, 17.074], [-1.141, -0.51, 17.09], [-8.423, -2.517, 17.445], [-6.97, -5.002, 17.453], [-6.252, 5.008, 17.466], [-4.8, 2.524, 17.462], [-9.867, -0.003, 17.465], [-3.35, 0.01, 17.483], [-0.81, 1.267, 18.264], [-4.432, -3.751, 18.249], [-3.706, 6.277, 18.258], [-7.335, 1.261, 18.263], [-2.256, 3.779, 18.241], [-5.876, -1.249, 18.26], [-11.66, 0.747, 18.658], [-6.593, 3.25, 18.662], [-10.211, -1.767, 18.655], [-5.146, 0.749, 18.665], [-8.764, -4.273, 18.652], [-3.693, -1.765, 18.664], [-1.713, -0.794, 19.314], [-9.683, 1.721, 19.301], [-4.611, 4.228, 19.297], [-8.231, -0.796, 19.303], [-3.164, 1.724, 19.305], [-6.784, -3.298, 19.292], [-12.777, 0.18, 19.927], [-7.711, 2.69, 19.925], [-11.328, -2.332, 19.921], [-6.26, 0.18, 19.929], [-9.882, -4.835, 19.921], [-4.81, -2.331, 19.926], [-7.686, -5.35, 20.324], [-6.963, 4.685, 20.331], [-10.585, -0.333, 20.325], [-5.515, 2.176, 20.332], [-9.134, -2.842, 20.322], [-4.067, -0.332, 20.333], [-1.531, 0.922, 21.15], [-5.154, -4.096, 21.146], [-4.428, 5.939, 21.15], [-8.052, 0.922, 21.15], [-2.981, 3.43, 21.147], [-6.602, -1.586, 21.148], [-10.244, 1.434, 21.55], [-5.172, 3.943, 21.554], [-8.798, -1.071, 21.548], [-3.725, 1.433, 21.558], [-7.346, -3.583, 21.546], [-2.277, -1.072, 21.556], [-12.215, 0.465, 22.179], [-7.145, 2.97, 22.171], [-10.769, -2.043, 22.171], [-5.696, 0.466, 22.185], [-9.319, -4.559, 22.165], [-4.249, -2.041, 22.174], [-1.157, -0.512, 22.816], [-9.129, 1.999, 22.815], [-4.056, 4.51, 22.817], [-7.679, -0.51, 22.813], [-2.609, 1.997, 22.819], [-6.231, -3.014, 22.81], [-6.967, -5.011, 23.219], [-6.242, 5.031, 23.222], [-9.868, 0.014, 23.23], [-4.792, 2.512, 23.233], [-8.42, -2.499, 23.21], [-3.346, 0.013, 23.24]]}, "structure_relaxed_in_r2scan": {"lattice_angstrom": [[-4.346, 7.528, 0.0], [-8.692, -7.528, 0.0], [0.31, -4.836, 40.128]], "species": ["V", "V", "V", "V", "V", "V", "B", "B", "B", "B", "B", "B", "V", "V", "V", "V", "V", "V", "B", "B", "B", "B", "B", "B", "V", "V", "V", "V", "V", "V", "V", "V", "V", "V", "V", "V", "Se", "Se", "Se", "Se", "Se", "Se", "Se", "Se", "Cd", "Cd", "Cd", "Cd", "Cd", "Cd", "Se", "Se", "Se", "Se", "Se", "Se", "Cd", "Cd", "Cd", "Cd", "Cd", "Cd", "Se", "Se", "Se", "Se", "Se", "Se", "Cd", "Cd", "Cd", "Cd", "Cd", "Cd", "Se", "Se", "Se", "Se", "Se", "Se", "Cd", "Cd", "Cd", "Cd", "Cd", "Cd", "Se", "Se", "Se", "Se", "Se", "Se", "Cd", "Cd", "Cd", "Cd", "Cd", "Cd", "Se", "Se", "Se", "Se", "Se", "Se", "Cd", "Cd", "Cd", "Cd", "Cd", "Cd", "Se", "Se", "Se", "Se", "Se", "Se", "Cd", "Cd", "Cd", "Cd", "Cd", "Se", "Se", "Cd", "Se", "Se", "Se", "Se", "Se", "V", "V", "V", "V", "V", "V", "V", "V", "V", "V", "V", "V", "B", "B", "B", "B", "B", "B", "V", "V", "V", "V", "V", "V", "B", "B", "B", "B", "B", "B", "V", "V", "V", "V", "V", "V", "V", "V", "V", "V", "V", "V", "B", "B", "B", "B", "B", "B", "V", "V", "V", "V", "V", "V", "B", "B", "B", "B", "B", "B", "V", "V", "V", "V", "V", "V", "V", "V", "V", "V", "V", "V", "B", "B", "B", "B", "B", "B", "V", "V", "V", "V", "V", "V", "B", "B", "B", "B", "B", "B", "V", "V", "V", "V", "V", "V"], "cartesian_positions_angstrom": [[-4.737, 1.08, -16.128], [-11.258, 1.077, -16.124], [-6.194, 3.59, -16.094], [-3.298, -1.443, -16.1], [-9.822, -1.45, -16.096], [-8.356, -3.936, -16.089], [-9.064, 0.555, -15.712], [-2.538, 0.557, -15.699], [-6.157, -4.452, -15.688], [-3.981, 3.079, -15.672], [-7.631, -1.93, -15.657], [-5.441, 5.579, -15.615], [-7.099, 1.508, -15.046], [-9.264, -6.014, -15.018], [-4.216, -3.487, -15.018], [-10.721, -3.495, -14.99], [-5.673, -0.966, -14.966], [-12.188, -0.985, -14.949], [-3.724, -0.009, -14.568], [-10.242, -0.018, -14.574], [-5.139, 2.468, -14.548], [-7.279, -5.052, -14.518], [-6.609, 5.008, -14.438], [-8.768, -2.521, -14.442], [-9.496, 1.909, -14.066], [-2.982, 1.91, -14.046], [-6.643, -3.039, -14.042], [-8.139, -0.515, -13.996], [-1.625, -0.517, -13.984], [-4.509, 4.395, -13.934], [-6.841, 3.178, -13.349], [-8.9, -4.372, -13.308], [-3.978, -1.681, -13.268], [-10.498, -1.672, -13.259], [-5.183, 0.937, -13.165], [-11.693, 0.882, -13.148], [-6.357, -1.104, -12.372], [-4.698, -3.87, -12.382], [-4.183, 6.381, -12.377], [-2.387, 3.647, -12.339], [-9.452, 0.26, -11.984], [-3.024, 0.221, -11.927], [-5.484, 2.846, -11.442], [-8.154, -5.317, -11.182], [-6.582, -3.917, -9.433], [-8.663, -7.283, -9.291], [-8.632, -0.014, -9.394], [-10.952, -3.664, -9.183], [-4.252, -0.014, -9.384], [-6.55, 3.698, -9.157], [-10.724, 1.193, -8.317], [-4.42, -2.553, -8.54], [-8.682, -2.511, -8.484], [-6.461, 1.128, -8.405], [-4.416, 5.2, -8.464], [-2.213, 1.351, -8.384], [-10.865, 1.255, -5.757], [-4.346, -2.509, -5.757], [-8.692, -2.509, -5.757], [-6.519, 1.255, -5.757], [-4.346, 5.018, -5.757], [-2.173, 1.255, -5.757], [-8.692, 0.0, -4.877], [-6.519, 3.764, -4.877], [-6.519, -3.764, -4.877], [-4.346, 0.0, -4.877], [-10.865, -3.764, -4.877], [0.0, 0.0, -4.877], [-8.692, 0.0, -2.212], [-6.519, 3.764, -2.212], [-6.519, -3.764, -2.212], [-4.346, 0.0, -2.212], [-10.865, -3.764, -2.212], [0.0, 0.0, -2.212], [-10.865, 1.255, -1.332], [-4.346, -2.509, -1.332], [-8.692, -2.509, -1.332], [-6.519, 1.255, -1.332], [-4.346, 5.018, -1.332], [-2.173, 1.255, -1.332], [-10.865, 1.255, 1.332], [-4.346, -2.509, 1.332], [-8.692, -2.509, 1.332], [-6.519, 1.255, 1.332], [-4.346, 5.018, 1.332], [-2.173, 1.255, 1.332], [-8.692, 0.0, 2.212], [-6.519, 3.764, 2.212], [-6.519, -3.764, 2.212], [-4.346, 0.0, 2.212], [-10.865, -3.764, 2.212], [0.0, 0.0, 2.212], [-8.692, 0.0, 4.877], [-6.519, 3.764, 4.877], [-6.519, -3.764, 4.877], [-4.346, 0.0, 4.877], [-10.865, -3.764, 4.877], [0.0, 0.0, 4.877], [-10.865, 1.255, 5.757], [-4.346, -2.509, 5.757], [-8.692, -2.509, 5.757], [-6.519, 1.255, 5.757], [-4.346, 5.018, 5.757], [-2.173, 1.255, 5.757], [-10.715, 1.322, 8.437], [-4.304, -2.648, 8.435], [-8.564, -2.417, 8.38], [-6.587, 1.218, 8.395], [-4.382, 4.95, 8.399], [-2.227, 1.375, 8.429], [-0.002, 0.033, 8.984], [-4.337, -0.08, 9.06], [-8.69, -0.004, 9.466], [-2.126, 3.874, 9.346], [-6.45, 3.695, 9.463], [-6.506, -3.749, 9.49], [-5.845, -0.43, 11.216], [-9.705, -2.714, 11.564], [-8.7, -7.445, 11.523], [-5.706, 3.812, 12.085], [-7.049, -3.55, 12.291], [-10.882, 1.122, 12.544], [-4.311, 1.347, 12.611], [-8.024, -0.599, 12.823], [-1.562, -0.762, 13.445], [-4.892, -2.187, 13.776], [-9.819, -4.996, 13.789], [-11.536, -2.214, 13.788], [-7.771, 2.47, 13.772], [-8.986, -2.726, 14.465], [-6.852, 4.728, 14.58], [-3.787, -0.149, 14.564], [-7.526, -5.393, 14.638], [-5.418, 2.125, 14.644], [-10.335, -0.202, 14.595], [-3.04, 3.416, 15.409], [-5.226, -4.099, 15.421], [-6.665, -1.579, 15.433], [-4.553, 5.969, 15.432], [-1.572, 0.854, 15.484], [-8.134, 0.82, 15.485], [-7.344, -3.584, 15.806], [-5.185, 3.936, 15.812], [-8.808, -1.123, 15.892], [-10.258, 1.423, 15.9], [-3.733, 1.434, 15.901], [-2.319, -1.099, 15.941], [-9.318, -4.553, 16.364], [-10.787, -2.054, 16.369], [-4.266, -2.045, 16.379], [-7.153, 2.963, 16.375], [-5.706, 0.454, 16.405], [-12.215, 0.455, 16.417], [-4.055, 4.516, 17.043], [-6.229, -3.01, 17.054], [-2.587, 2.011, 17.076], [-9.112, 2.005, 17.07], [-7.667, -0.533, 17.095], [-1.15, -0.514, 17.109], [-8.426, -2.525, 17.469], [-6.974, -5.007, 17.469], [-6.254, 5.007, 17.486], [-4.798, 2.518, 17.471], [-9.868, -0.008, 17.494], [-3.352, 0.007, 17.502], [-0.816, 1.264, 18.285], [-4.434, -3.754, 18.264], [-3.712, 6.283, 18.275], [-7.343, 1.258, 18.273], [-2.261, 3.776, 18.259], [-5.883, -1.246, 18.275], [-11.664, 0.743, 18.684], [-6.597, 3.241, 18.672], [-10.216, -1.776, 18.673], [-5.15, 0.745, 18.685], [-8.771, -4.281, 18.668], [-3.698, -1.771, 18.678], [-1.723, -0.796, 19.334], [-9.688, 1.716, 19.325], [-4.618, 4.225, 19.316], [-8.239, -0.799, 19.326], [-3.17, 1.721, 19.329], [-6.789, -3.303, 19.316], [-12.784, 0.176, 19.951], [-7.716, 2.686, 19.941], [-11.338, -2.335, 19.939], [-6.265, 0.178, 19.95], [-9.89, -4.839, 19.941], [-4.817, -2.334, 19.94], [-7.689, -5.354, 20.342], [-6.965, 4.68, 20.346], [-10.589, -0.34, 20.348], [-5.516, 2.171, 20.348], [-9.138, -2.846, 20.341], [-4.069, -0.337, 20.352], [-1.535, 0.917, 21.173], [-5.153, -4.102, 21.162], [-4.429, 5.936, 21.174], [-8.053, 0.918, 21.169], [-2.982, 3.424, 21.168], [-6.602, -1.59, 21.17], [-10.25, 1.43, 21.573], [-5.176, 3.939, 21.571], [-8.801, -1.076, 21.569], [-3.733, 1.429, 21.584], [-7.35, -3.586, 21.561], [-2.281, -1.076, 21.578], [-12.224, 0.463, 22.198], [-7.15, 2.967, 22.184], [-10.772, -2.043, 22.185], [-5.702, 0.463, 22.204], [-9.326, -4.562, 22.183], [-4.251, -2.041, 22.185], [-1.162, -0.518, 22.843], [-9.133, 1.99, 22.837], [-4.056, 4.504, 22.83], [-7.683, -0.515, 22.835], [-2.614, 1.988, 22.844], [-6.229, -3.019, 22.818], [-6.968, -5.008, 23.238], [-6.246, 5.03, 23.245], [-9.868, 0.01, 23.252], [-4.793, 2.516, 23.259], [-8.421, -2.499, 23.234], [-3.348, 0.007, 23.265]]}}], "notes_on_the_results": {"notes": ["in cell 1 the two interfaces together are rich in the semiconductor's anions, as the search could choose among a face's endings and add atoms; a real contact with fewer to draw on could have another barrier", "at electron barriers under 0.16 eV the Fermi level is inside r²SCAN's own conduction band, whose electrons may hold the barrier up", "the search could add or remove atoms at the chemical potentials given, as if from a reservoir, and the interface energy includes what that gained; had the two crystals been their only source, with pure elements left over, the same cells would give 2.66 J/m², or less if those elements reacted in turn", "the calculated gap is 0.2 to 0.4 eV narrower than the measured one"]}, "run_times": ["structure search with the learned potential PET-MAD, 2 runs (164 to 225 atoms): 1,112 to 1,510 s each on 16 vCPUs (AMD EPYC).", "r²SCAN relaxation in our DFT code (225 atoms): 376 s on 60 vCPUs (AMD EPYC).", "r²SCAN single point in our DFT code (225 atoms): 383 s on 60 vCPUs (AMD EPYC)."]}